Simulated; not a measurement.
{"series": "The ions of ScIₙ, in the gas", "what_changes": "the number of I ligands, n", "about": "These values are gathered from the members' own records, and the series may have further members that aren't given here. A pair of members is compared in the methods that have both. The methods disagree on it if two put it in opposite orders, each by more than any stated margin, and it's otherwise too close to tell if one is within that margin. Signs are counted likewise. A percentage is null where the mean size is within the margin. Agreement between methods doesn't show that they're right.", "quantities": [{"quantity": "the vertical ionisation energy, in eV", "methods_and_checks": ["Single points in PySCF, in a triple-zeta basis with diffuse functions (quadruple zeta for CCSD(T)), on ωB97X-D3(BJ) structures, with a shared spin–orbit shift and, unless the value is vertical, zero-point energy. A member may never have been made. The check that follows covers only the members that are marked as within it. On 24 measured vertical ionisation energies of transition metals' compounds (d⁰ and d¹⁰ halides and oxides, metallocenes and two carbonyls), ωB97M-V is off by a mean of 0.22 eV (2.3%), which passes the limit of 5% that was set beforehand, as do its trends."], "members": [{"member": "ScI", "note": "The methods disagree on the spin of ScI: the singlet is lower in ωB97M-V, by up to 0.03 eV. The relaxed ScI is taken as the triplet in every method.", "ωB97M-V": 6.36, "PBE0-D3(BJ)": 6.46, "r²SCAN-D4": 6.52, "B2GP-PLYP-D3(BJ)": 6.41, "CCSD(T)": 6.45}, {"member": "ScI2", "note": "ωB97M-V is 0.40 eV from CCSD(T) for this value, so the main value is unsure.", "ωB97M-V": 7.59, "PBE0-D3(BJ)": 7.32, "r²SCAN-D4": 7.06, "B2GP-PLYP-D3(BJ)": 7.22, "CCSD(T)": 7.19}], "agreement": {"margin": 0.05, "all methods": {"on_each_member's_sign": {"agree": 2, "disagree": 0}, "on_each_pair's_order": {"agree": 1, "disagree": 0}}, "PBE0-D3(BJ) against ωB97M-V": {"on_each_member's_sign": {"agree": 2, "disagree": 0}, "on_each_pair's_order": {"agree": 1, "disagree": 0}, "mean_difference": -0.085, "mean_absolute_difference_as_percent_of_the_mean_size": 2.7, "mean_absolute_difference_in_changes_between_members_as_percent_of_their_mean_size": 30.1}, "r²SCAN-D4 against ωB97M-V": {"on_each_member's_sign": {"agree": 2, "disagree": 0}, "on_each_pair's_order": {"agree": 1, "disagree": 0}, "mean_difference": -0.185, "mean_absolute_difference_as_percent_of_the_mean_size": 4.9, "mean_absolute_difference_in_changes_between_members_as_percent_of_their_mean_size": 56.1}, "B2GP-PLYP-D3(BJ) against ωB97M-V": {"on_each_member's_sign": {"agree": 2, "disagree": 0}, "on_each_pair's_order": {"agree": 1, "disagree": 0}, "mean_difference": -0.16, "mean_absolute_difference_as_percent_of_the_mean_size": 3.0, "mean_absolute_difference_in_changes_between_members_as_percent_of_their_mean_size": 34.1}, "CCSD(T) against ωB97M-V": {"on_each_member's_sign": {"agree": 2, "disagree": 0}, "on_each_pair's_order": {"agree": 1, "disagree": 0}, "mean_difference": -0.155, "mean_absolute_difference_as_percent_of_the_mean_size": 3.5, "mean_absolute_difference_in_changes_between_members_as_percent_of_their_mean_size": 39.8}}}, {"quantity": "the adiabatic ionisation energy, in eV", "methods_and_checks": ["Single points in PySCF, in a triple-zeta basis with diffuse functions (quadruple zeta for CCSD(T)), on ωB97X-D3(BJ) structures, with a shared spin–orbit shift and, unless the value is vertical, zero-point energy. A member may never have been made. Each ion has the lowest form that any start reached. Other isomers weren't searched for, and may lie lower. The check that follows covers only the members that are marked as within it. On 23 measured adiabatic ionisation energies of transition metals' compounds (small oxides, carbonyls, Cp compounds and three monofluorides), ωB97M-V is off by a mean of 0.22 eV (2.9%), which passes the limit of 5% that was set beforehand, as do its trends."], "members": [{"member": "ScI", "note": "The methods disagree on the spin of ScI: the singlet is lower in ωB97M-V, by up to 0.03 eV. The relaxed ScI is taken as the triplet in every method. In r²SCAN-D4, ScI⁺ slid away from the electronic state that it started in.", "ωB97M-V": 6.34, "PBE0-D3(BJ)": 6.44, "r²SCAN-D4": 6.45, "B2GP-PLYP-D3(BJ)": 6.4, "CCSD(T)": 6.45}, {"member": "ScI2", "note": "ωB97M-V is 0.37 eV from CCSD(T) for this value, so the main value is unsure.", "ωB97M-V": 7.21, "PBE0-D3(BJ)": 6.95, "r²SCAN-D4": 6.7, "B2GP-PLYP-D3(BJ)": 6.87, "CCSD(T)": 6.84}], "agreement": {"margin": 0.05, "all methods": {"on_each_member's_sign": {"agree": 2, "disagree": 0}, "on_each_pair's_order": {"agree": 1, "disagree": 0}}, "PBE0-D3(BJ) against ωB97M-V": {"on_each_member's_sign": {"agree": 2, "disagree": 0}, "on_each_pair's_order": {"agree": 1, "disagree": 0}, "mean_difference": -0.08, "mean_absolute_difference_as_percent_of_the_mean_size": 2.7, "mean_absolute_difference_in_changes_between_members_as_percent_of_their_mean_size": 41.4}, "r²SCAN-D4 against ωB97M-V": {"on_each_member's_sign": {"agree": 2, "disagree": 0}, "on_each_pair's_order": {"agree": 1, "disagree": 0}, "mean_difference": -0.2, "mean_absolute_difference_as_percent_of_the_mean_size": 4.6, "mean_absolute_difference_in_changes_between_members_as_percent_of_their_mean_size": 71.3}, "B2GP-PLYP-D3(BJ) against ωB97M-V": {"on_each_member's_sign": {"agree": 2, "disagree": 0}, "on_each_pair's_order": {"agree": 1, "disagree": 0}, "mean_difference": -0.14, "mean_absolute_difference_as_percent_of_the_mean_size": 3.0, "mean_absolute_difference_in_changes_between_members_as_percent_of_their_mean_size": 46.0}, "CCSD(T) against ωB97M-V": {"on_each_member's_sign": {"agree": 2, "disagree": 0}, "on_each_pair's_order": {"agree": 1, "disagree": 0}, "mean_difference": -0.13, "mean_absolute_difference_as_percent_of_the_mean_size": 3.5, "mean_absolute_difference_in_changes_between_members_as_percent_of_their_mean_size": 55.2}}}, {"quantity": "the adiabatic electron affinity, in eV", "methods_and_checks": ["Single points in PySCF, in a triple-zeta basis with diffuse functions (quadruple zeta for CCSD(T)), on ωB97X-D3(BJ) structures, with a shared spin–orbit shift and, unless the value is vertical, zero-point energy. A member may never have been made. Each ion has the lowest form that any start reached. Other isomers weren't searched for, and may lie lower. The check that follows covers only the members that are marked as within it. On 36 measured adiabatic electron affinities of transition metals' compounds (mostly oxides and carbonyls, with only two halides), ωB97M-V is off by a mean of 0.20 eV (9.8%), which passes the limit of 12% that was set beforehand, as do its trends."], "members": [{"member": "ScI", "note": "The methods disagree on the spin of ScI: the singlet is lower in ωB97M-V, by up to 0.03 eV. The relaxed ScI is taken as the triplet in every method.", "ωB97M-V": 1.35, "PBE0-D3(BJ)": 1.19, "r²SCAN-D4": 1.1, "B2GP-PLYP-D3(BJ)": 1.29, "CCSD(T)": 1.48}, {"member": "ScI2", "note": "In ωB97M-V, ScI2⁻ is a mixture of spins (⟨S²⟩ is 0.23, against 0.00 for a pure singlet), and no energy is corrected for that.", "ωB97M-V": 1.7, "PBE0-D3(BJ)": 1.63, "r²SCAN-D4": 1.75, "B2GP-PLYP-D3(BJ)": 1.63, "CCSD(T)": 1.81}], "agreement": {"margin": 0.05, "all methods": {"on_each_member's_sign": {"agree": 2, "disagree": 0}, "on_each_pair's_order": {"agree": 1, "disagree": 0}}, "PBE0-D3(BJ) against ωB97M-V": {"on_each_member's_sign": {"agree": 2, "disagree": 0}, "on_each_pair's_order": {"agree": 1, "disagree": 0}, "mean_difference": -0.115, "mean_absolute_difference_as_percent_of_the_mean_size": 7.5, "mean_absolute_difference_in_changes_between_members_as_percent_of_their_mean_size": 25.7}, "r²SCAN-D4 against ωB97M-V": {"on_each_member's_sign": {"agree": 2, "disagree": 0}, "on_each_pair's_order": {"agree": 1, "disagree": 0}, "mean_difference": -0.1, "mean_absolute_difference_as_percent_of_the_mean_size": 9.8, "mean_absolute_difference_in_changes_between_members_as_percent_of_their_mean_size": 85.7}, "B2GP-PLYP-D3(BJ) against ωB97M-V": {"on_each_member's_sign": {"agree": 2, "disagree": 0}, "on_each_pair's_order": {"agree": 1, "disagree": 0}, "mean_difference": -0.065, "mean_absolute_difference_as_percent_of_the_mean_size": 4.3, "mean_absolute_difference_in_changes_between_members_as_percent_of_their_mean_size": 2.9}, "CCSD(T) against ωB97M-V": {"on_each_member's_sign": {"agree": 2, "disagree": 0}, "on_each_pair's_order": {"agree": 1, "disagree": 0}, "mean_difference": 0.12, "mean_absolute_difference_as_percent_of_the_mean_size": 7.9, "mean_absolute_difference_in_changes_between_members_as_percent_of_their_mean_size": 5.7}}}, {"quantity": "the peak of the total cross section for ionisation by electrons, in Å²", "methods_and_checks": ["The binary-encounter-Bethe (BEB) model, on PySCF's Hartree–Fock orbitals with its threshold moved to DFT's ionisation energy, or on G₀W₀'s levels from ωB97X-D3(BJ). Both have core potentials beyond Ne. On 1 measured peak cross section of a transition metal's compound, BEB on Hartree–Fock's levels is off by 0.30 Å² (2.0%), but that is too few to judge."], "members": [{"member": "ScI", "note": "The methods disagree on the spin of ScI: the singlet is lower in ωB97M-V, by up to 0.03 eV. The relaxed ScI is taken as the triplet in every method.", "BEB on Hartree–Fock's levels": 10.7, "BEB on G₀W₀'s levels": 11.4}, {"member": "ScI2", "BEB on Hartree–Fock's levels": 14.8, "BEB on G₀W₀'s levels": 15.8}], "agreement": {"BEB on G₀W₀'s levels against BEB on Hartree–Fock's levels": {"on_each_member's_sign": {"agree": 2, "disagree": 0}, "on_each_pair's_order": {"agree": 1, "disagree": 0}, "mean_difference": 0.85, "mean_absolute_difference_as_percent_of_the_mean_size": 6.7, "mean_absolute_difference_in_changes_between_members_as_percent_of_their_mean_size": 7.3}}}, {"quantity": "the mean static electronic polarisability, in Å³", "methods_and_checks": ["ωB97M-V without its VV10 term, in PySCF, with all electrons in x2c-TZVPPall and diffuse functions. The polarisability is the electronic part alone, from the dipole in small static fields. The check that follows covers only the members that are marked as within it. On 16 measured polarisabilities (of hydrides, halides, three metallocenes and OsO4), ωB97M-V is off by a mean of 0.31 Å³ (3.6%), which passes the limit of 6% that was set beforehand, as do its trends."], "members": [{"member": "ScI", "note": "The methods disagree on the spin of ScI: the singlet is lower in ωB97M-V, by up to 0.03 eV. The relaxed ScI is taken as the triplet in every method.", "ωB97M-V": 20.9}, {"member": "ScI2", "ωB97M-V": 15.8}]}]}